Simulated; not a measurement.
{"formula": "Zn12Sn", "space_group": "I4/mmm", "property": "electric field gradients and quadrupole couplings", "method": {"name": "r²SCAN", "program": "dft", "known_error": "In our tests on 74 crystals, 83 quadrupole couplings of various elements lay typically 10% from the measured ones, and within 25% four times in five, though small ones can be far off."}, "notes": ["The gradients are for atoms at rest. Vzz is the tensor's principal value of largest size. A coupling is the size of eQVzz/h, for the isotope's tabulated quadrupole moment Q (Stone, IAEA, INDC(NDS)-0833, 2021). A site's number counts its element's sites in the structure's order.", "Spin–orbit coupling is left out, which can move the gradients at and beside Sn. In our tests it moved some heavy elements' by next to nothing, and Bi's in Bi₂Se₃ by over half.", "The remaining notes are on the crystal's structure and ground state.", "r²SCAN puts grey tin, the reference for Sn, about 0.1 eV per atom too far below white tin, the metal (against the real difference in Mehl et al., arXiv:2010.07168). So a metal's formation energy can be about 0.1 eV too high for each Sn atom, as our fit to measured intermetallics also finds, with a wide scatter. That changes its energy above the hull only where elemental Sn is a competing phase."], "caution": "Some of these results are doubtful; see the notes after them.", "structure": {"cell": {"a": 8.889, "c": 5.141}, "sites": [["Zn", "8f", 0.25, 0.25, 0.25], ["Zn", "8i", 0.3542, 0, 0], ["Zn", "8j", 0.2751, 0.5, 0], ["Sn", "2a", 0, 0, 0]], "relaxed_in": "r²SCAN", "starting_structure": "a calculated one from the Alexandria database"}, "values": {"sites": {"Zn1": {"Vzz_1e21_V_per_m2": 2.11, "asymmetry": 0.51, "Vzz_axis": "at 62° to its shortest bond (to Zn)", "isotope": "67Zn", "quadrupole_coupling_size_MHz": 6.23, "highest_NQR_line_MHz": 1.79}, "Zn2": {"Vzz_1e21_V_per_m2": 1.76, "asymmetry": 0.54, "Vzz_axis": "along c", "isotope": "67Zn", "quadrupole_coupling_size_MHz": 5.18, "highest_NQR_line_MHz": 1.48}, "Zn3": {"Vzz_1e21_V_per_m2": -2.15, "asymmetry": 0.93, "Vzz_axis": "at right angles to c", "isotope": "67Zn", "quadrupole_coupling_size_MHz": 6.34, "highest_NQR_line_MHz": 1.7}, "Sn": {"Vzz_1e21_V_per_m2": -1.52, "asymmetry": 0.0}}}, "ground_state": {"method": "r²SCAN", "program": "dft", "energy_above_hull_meV_per_atom": 79, "magnetic_order": "none"}, "notes_on_the_results": {"notes": ["At Zn1, a coarser mesh of k-points changes the gradient by 6%.", "At Zn2, a coarser mesh of k-points changes the gradient by 10%.", "At Sn, a coarser mesh of k-points may change the gradient by up to a quarter, or by 0.04 × 10²¹ V/m² where it is small.", "Where the asymmetry is near 1, Vzz's sign and axis say little."]}, "run_times": {"this_property": ["r²SCAN single point with electric field gradients (13 atoms, 1,029 k-points): 15 s on 16 vCPUs (AMD EPYC).", "r²SCAN single point with electric field gradients (13 atoms, 500 k-points): 32 s on 4 vCPUs (AMD EPYC).", "Together these used 6.1 vCPU-minutes."]}}